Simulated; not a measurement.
{"material": "MgPtSb", "structure_type": "space group F-43m", "space_group": "F-43m (216)", "method": "Plane-wave PAW DFT, on a perfect, fully ordered crystal. r²SCAN, PBEsol and RPBE each relaxed it at 0 K within its space group, and searched its primitive cell for a lower electronic or magnetic state. Each keeps its own lattice. The main method is r²SCAN, whose lattice and moments any further method takes, with no such search. Spin–orbit coupling is left out unless it's named. The linearised Boltzmann equation was solved with harmonic phonons and their couplings from density-functional perturbation theory. It leaves out thermal expansion, anharmonicity, defects, and scattering by other electrons or by spins. A mean resistivity is that of the mean conductivity. A mean free path is the Fermi surface's ρλ over the resistivity, unless it's weighted by the current.", "lab_check": "This method missed its lab check. At room temperature the main method differed from the measured phonon-limited resistivities of 10 compounds by a factor of 1.6 on average (7 too low). Studies of one compound can differ by 70%. It differed from 16 less certain values, most of which include defects' resistance, by a factor of 1.9 on average (15 too low).", "conventional_cell_by_method": {"r²SCAN": {"a_A": 6.2919}, "PBEsol": {"a_A": 6.2773}, "RPBE": {"a_A": 6.4056}}, "primitive_cell_in_r²SCAN": {"vectors_A": [[0.0, 3.146, 3.146], [3.146, 0.0, 3.146], [3.146, 3.146, 0.0]], "fractional_sites": [["Mg", 0.0, 0.0, 0.0], ["Pt", 0.25, 0.25, 0.25], ["Sb", 0.5, 0.5, 0.5]]}, "by_method": {"r²SCAN": {"resistivity_uohm_cm": {"295 K": 11.6, "373 K": 14.8, "673 K": 26.8}, "at_295_K": {"mean_free_path_nm": 9.91, "current_weighted_mean_free_path_nm": 10.5}, "on_the_0_K_Fermi_surface": {"electron_phonon_coupling": 0.402, "transport_coupling": 0.399, "log_mean_phonon_meV": 12.2, "squared_plasma_energy_eV2": 39.5}}, "PBEsol": {"resistivity_uohm_cm": {"295 K": 11.8, "373 K": 15.1, "673 K": 27.5}, "at_295_K": {"mean_free_path_nm": 9.7, "current_weighted_mean_free_path_nm": 10.4}, "on_the_0_K_Fermi_surface": {"electron_phonon_coupling": 0.391, "transport_coupling": 0.388, "log_mean_phonon_meV": 11.6, "squared_plasma_energy_eV2": 37.7}}, "RPBE": {"resistivity_uohm_cm": {"295 K": 15.2, "373 K": 19.2, "673 K": 33.7}, "at_295_K": {"mean_free_path_nm": 8.09, "current_weighted_mean_free_path_nm": 8.69}, "on_the_0_K_Fermi_surface": {"electron_phonon_coupling": 0.462, "transport_coupling": 0.448, "log_mean_phonon_meV": 10.4, "squared_plasma_energy_eV2": 33.6}}, "r²SCAN with spin–orbit coupling": {"resistivity_uohm_cm": {"295 K": 12.0, "373 K": 15.4, "673 K": 28.2}, "at_295_K": {"mean_free_path_nm": 10.4, "current_weighted_mean_free_path_nm": 11.0}, "on_the_0_K_Fermi_surface": {"electron_phonon_coupling": 0.366, "transport_coupling": 0.361, "log_mean_phonon_meV": 12.4, "squared_plasma_energy_eV2": 34.5}}}, "mean_resistivity_at_295_K": {"range_across_methods_as_percent_of_their_mean": 29.0, "over_copper's_in_the_same_functional": {"r²SCAN": 6.99, "PBEsol": 7.28, "RPBE": 8.15, "r²SCAN with spin–orbit coupling": 7.24}}, "convergence_in_r²SCAN_at_295_K": {"meshes": {"electrons": [16, 16, 16], "phonons": [4, 4, 4], "scattering": [16, 16, 16]}, "compared_with": {"electrons": [24, 24, 24], "phonons": [6, 6, 6], "scattering": [24, 24, 24]}, "largest_change_of_the_resistivity_along_an_axis_percent": 0.0}, "run_times": ["r²SCAN relaxation of the crystal, with a search for lower electronic states, in the DFT code (3 atoms): 23 s on 32 vCPUs (AMD EPYC).", "PBEsol relaxation of the crystal, with a search for lower electronic states, in the DFT code (3 atoms): 31 s on 32 vCPUs (Intel Xeon).", "RPBE relaxation of the crystal, with a search for lower electronic states, in the DFT code (3 atoms): 18 s on 32 vCPUs (AMD EPYC).", "r²SCAN phonons and phonon-limited resistivity, in the DFT code, 2 runs (3 atoms): 295 to 323 s each on 32 vCPUs (AMD EPYC, Intel Xeon).", "PBEsol phonons and phonon-limited resistivity, in the DFT code, 2 runs (3 atoms): 240 to 651 s each on 32 vCPUs (Intel Xeon).", "RPBE phonons and phonon-limited resistivity, in the DFT code, 2 runs (3 atoms): 323 to 351 s each on 32 vCPUs (Intel Xeon).", "r²SCAN with spin–orbit coupling phonons and phonon-limited resistivity, in the DFT code, 2 runs (3 atoms): 1,155 to 1,607 s each on 32 vCPUs (Intel Xeon).", "r²SCAN phonons and phonon-limited resistivity, in the DFT code (3 atoms): 147 s on one H100."]}